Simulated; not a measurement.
{"formula": "C9H19NO7", "space_group": "P1", "property": "refractive index and optical absorption", "method": {"name": "r²SCAN+rVV10 by independent particles, moved to HSE06's gap, without excitons, local fields, phonons or spin–orbit coupling", "program": "dft", "known_error": "In our tests on three crystals of molecules or rare-gas atoms the refractive index was 6 to 9% too high, partly because their relaxed cells are denser than the measured ones."}, "notes": ["The onsets rest on HSE06's gap, which is too narrow in such crystals, and leave out excitons, which lower a real edge and so take back much of that error, or reverse it. In our two tests, that gap lay 0.3 and 0.4 eV above the measured edge of absorption.", "Coordinates of k are in the reciprocal axes of the conventional cell.", "The remaining notes are on the crystal's structure and ground state.", "In a crystal of molecules, the gap in r²SCAN+rVV10 was typically 35 to 45% narrower than by G₀W₀ in our tests."], "structure": {"cell": {"a": 6.147, "b": 6.681, "c": 7.371, "alpha": 95.43, "beta": 100.37, "gamma": 107.84}, "sites": [["C", "1a", 0, 0, 0], ["C", "1a", 0.0012, 0.3307, 0.4866], ["C", "1a", 0.0071, 0.6296, 0.9623], ["C", "1a", 0.1598, 0.0926, 0.8749], ["C", "1a", 0.1781, 0.5099, 0.4262], ["C", "1a", 0.5808, 0.1468, 0.4765], ["C", "1a", 0.6958, 0.7172, 0.0812], ["C", "1a", 0.7084, 0.718, 0.7528], ["C", "1a", 0.751, 0.313, 0.3947], ["H", "1a", 0.0196, 0.3724, 0.6377], ["H", "1a", 0.1024, 0.0149, 0.1401], ["H", "1a", 0.069, 0.0609, 0.7282], ["H", "1a", 0.1163, 0.6691, 0.1027], ["H", "1a", 0.1174, 0.6653, 0.8617], ["H", "1a", 0.1833, 0.1649, 0.4041], ["H", "1a", 0.217, 0.2661, 0.9208], ["H", "1a", 0.2773, 0.821, 0.4318], ["H", "1a", 0.4399, 0.0691, 0.7979], ["H", "1a", 0.5673, 0.1579, 0.1482], ["H", "1a", 0.6056, 0.5491, 0.7254], ["H", "1a", 0.5748, 0.8066, 0.0595], ["H", "1a", 0.6047, 0.5464, 0.0571], ["H", "1a", 0.5966, 0.8168, 0.7423], ["H", "1a", 0.7262, 0.465, 0.4362], ["H", "1a", 0.8029, 0.7665, 0.2227], ["H", "1a", 0.8231, 0.7519, 0.6549], ["H", "1a", 0.8939, 0.4641, 0.9344], ["H", "1a", 0.8764, 0.086, 1.0075], ["O", "1a", 0.0374, 0.1355, 0.4459], ["O", "1a", 0.1567, 0.696, 0.4742], ["O", "1a", 0.3232, 0.4775, 0.3445], ["O", "1a", 0.3563, 0.0205, 0.8968], ["O", "1a", 0.4233, -0.0012, 0.3598], ["O", "1a", 0.6069, 0.1732, 0.6503], ["O", "1a", 0.7168, 0.2702, 0.1998], ["N", "1a", 0.8543, 0.7664, 0.9467]], "relaxed_in": "r²SCAN+rVV10", "starting_structure": "a measured one from the Crystallography Open Database"}, "values": {"refractive_index_at_long_wavelengths": 1.57, "electronic_permittivity": 2.46, "refractive_index_at_589_nm": 1.58, "refractive_index_at_589_nm_by_polarisation": {"at 48° from b": 1.55, "another way at 48° from b": 1.59, "at 34° from c": 1.61}, "birefringence_at_long_wavelengths": 0.056, "birefringence_at_589_nm": 0.059, "abbe_number": 71, "onset_of_direct_absorption_at_1_per_μm_eV": 6.62, "onset_above_band_gap_eV": 0.06, "onset_of_direct_absorption_at_10_per_μm_eV": 6.78, "direct_absorption_at_589_nm_per_μm": 0, "efficiency_of_an_ideal_solar_cell_0.5_μm_thick_by_direct_absorption_percent": 0.0}, "ground_state": {"method": "r²SCAN+rVV10", "program": "dft", "energy_above_hull_meV_per_atom": 165, "magnetic_order": "none"}, "notes_on_the_results": {"notes": ["Every transition is moved up by 1.35 eV, which makes the least direct gap 6.62 eV, as in HSE06. The band gap in HSE06 is 6.56 eV, and without phonons nothing is absorbed between the two.", "The transition across r²SCAN+rVV10's least direct gap, at a point near k = (0.02, 0.07, −0.16), is weak: its Kane energy 2|p|²/m is 0.12 eV, as a mean over polarisations. The first transition at that point whose mean Kane energy is 1 eV or more lies 1.69 eV higher.", "Some polarisation reaches 1 per μm at 6.62 eV, and at 6.97 eV all of them do, a spread of 0.34 eV. The first polarisation lies at 30° from a and the last at 27° from c, 84° apart.", "Up to 14 eV, the mean ε₂, smoothed by 0.1 eV, has 5 peaks, of which the lowest in energy and the most prominent are 0.48 at 6.9 eV, 0.83 at 7.8 eV, 2.5 at 8.4 eV and 1.7 at 10.8 eV."]}, "run_times": {"this_property": ["HSE06 single point with band energies (36 atoms, 18 k-points, bands at 8 k-points): 26 s on 16 vCPUs (Intel Xeon).", "r²SCAN+rVV10 single point with independent-particle optics (36 atoms, 72 k-points, 36-point k-mesh for the optics, 128 bands, k·p interpolation between the k-points): 44 s on 16 vCPUs (Intel Xeon).", "r²SCAN+rVV10 single point with independent-particle optics (36 atoms, 72 k-points, 1 k-point for the optics, 54 empty bands): 20 s on 16 vCPUs (AMD EPYC).", "Together these used 24 vCPU-minutes."]}}